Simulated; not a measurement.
{"formula": "GdH3", "space_group": "P-3c1", "property": "a calculation that gave no result", "of": {"calculation": "magnetocrystalline anisotropy", "settings": {"functional": "r2SCAN", "self-consistent": true}}, "method": {"name": "magnetocrystalline anisotropy, for the crystal as relaxed in r²SCAN", "program": "dft"}, "notes": ["The remaining notes are on the crystal's structure and ground state.", "r²SCAN can choose the wrong magnetic order, or give one to a crystal that really has none."], "caution": "The crystal's structure or ground state is in some doubt; see the notes after the results.", "structure": {"cell": {"a": 6.432, "c": 6.694}, "sites": [["Gd", "6f", 0.3366, 0, 0.25], ["H", "2a", 0, 0, 0.25], ["H", "4d", "1/3", "2/3", 0.1893], ["H", "12g", 0.0278, 0.3498, 0.908]], "relaxed_in": "r²SCAN", "starting_structure": "a measured one from the Crystallography Open Database"}, "ground_state": {"method": "r²SCAN", "program": "dft", "energy_above_hull_meV_per_atom": 0, "magnetic_order": "antiferromagnetic", "kind_of_order_is_decided_in_this_method": false}, "notes_on_the_results": {"notes": ["The anisotropy is not settled, since the spins' response to spin–orbit coupling comes out unstable. An unstable response may be the method's fault, or the calculated collinear order may be no minimum.", "The remaining notes are on the crystal's structure and ground state.", "The magnetic order is undecided, since the lowest states are too close to rank with confidence.", "In r²SCAN, a gap as narrow as this crystal's is often half the real one, or less."]}, "run_times": {"this_calculation": ["r²SCAN single point with force-theorem magnetic anisotropy, stopped by an error, 3 runs (24 atoms, 100 k-points, spin-polarised): 36 to 71 s each on 16 vCPUs (AMD EPYC), summing to 2.7 min."]}}